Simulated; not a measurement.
{"formula": "ScPS4", "space_group": "P2_1/c", "property": "band gap", "method": {"name": "HSE06, without phonons or spin–orbit coupling, but for the values that name the coupling", "program": "dft", "known_error": "In our tests on 150 semiconductors to which it gave 1 to 4 eV, HSE06 missed the measured gap by 0.3 eV on average, and was up to about 1 eV too narrow in ionic ones."}, "structure": {"cell": {"a": 7.952, "b": 6.361, "c": 12.188, "beta": 121.79}, "sites": [["Sc", "4e", 0.0598, 0.1735, 0.1663], ["P", "4e", 0.1939, 0.2275, 0.4645], ["S", "4e", 0.0953, 0.7259, 0.5876], ["S", "4e", 0.2281, 0.5442, 0.8862], ["S", "4e", 0.2504, 0.0518, 0.8658], ["S", "4e", 0.3673, 0.2425, 0.657]], "relaxed_in": "r²SCAN+rVV10", "starting_structure": "a calculated one from the Open Quantum Materials Database"}, "values": {"band_gap_eV": 2.77, "gap_type": "direct", "valence_top_at": "Γ", "conduction_bottom_at": "Γ", "least_direct_gap_eV": 2.77, "band_gap_with_spin_orbit_eV": 2.77}, "ground_state": {"method": "r²SCAN+rVV10", "program": "dft", "energy_above_hull_meV_per_atom": 0, "band_gap_eV": 2.02, "magnetic_order": "none"}, "notes_on_the_results": {"notes": ["Spin–orbit coupling doesn't change the gap in r²SCAN on this structure, and so is taken not to change HSE06's."]}, "run_times": {"this_property": ["HSE06 single point with band energies (24 atoms, 18 k-points, bands at 6 k-points): 28 s on 16 vCPUs (AMD EPYC).", "r²SCAN single point (24 atoms, 18 k-points): 12 s on 4 vCPUs (AMD EPYC).", "r²SCAN single point (24 atoms, 72 k-points): 12 s on 16 vCPUs (AMD EPYC).", "r²SCAN single point with band energies, 2 runs (24 atoms, 18 k-points): 8 s (bands at 21 k-points) and 14 s (bands at 53 k-points) on 16 vCPUs (AMD EPYC).", "r²SCAN+SOC single point with band energies (24 atoms, 18 k-points, with a search for the band edges over many further k-points): 19 s on 16 vCPUs (AMD EPYC).", "Together these used 22 vCPU-minutes.", "Of these, the runs added for a study of the band edges with spin–orbit coupling (methods run: r²SCAN, r²SCAN+SOC) used 15 vCPU-minutes.", "A calculation may also rest on runs that weren't added for it."]}}